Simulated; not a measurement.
{"formula": "Sr2NiO4", "space_group": "Fd-3m", "property": "phonon spectrum", "method": {"name": "harmonic phonons by finite displacements in r²SCAN+U", "program": "Our DFT code for the forces and phonopy 4.13 for the interpolation, with our own scripts for the force constants and sums", "known_error": "In our tests of r²SCAN, 11 of 136 crystals with a measured structure had an imaginary mode, and in 7 crystals whose lowest mode was at 20i to 73i cm⁻¹, VASP's lay within 9 cm⁻¹ of it."}, "notes": ["The force constants are from frozen waves at 3 distinct wavevectors, on a superlattice that is at least 13 Å across.", "The electrons are smeared by 0.15 eV, which weakens any anomaly that comes from the Fermi surface.", "The zone's boundary is listed only where a wave doubles the cell.", "r²SCAN can invent an imaginary mode in a magnetic metal: in our test it gave a stable ferromagnet (hcp Co) a large one, in two programs.", "The k-points can move a metal's low modes far: in our tests a denser mesh raised one by half in one metal, and made a large imaginary one real in another.", "The dispersion's lines are in the reciprocal axes of the conventional cell, and run from Γ up to the wave that doubles the primitive cell. A point with * is interpolated, which is least sure for the lowest branches, and can make a real mode imaginary.", "A negative frequency is an imaginary one.", "The remaining notes are on the crystal's structure and ground state.", "r²SCAN+U can choose the wrong magnetic order, or give one to a crystal that really has none."], "caution": "Some of these results are doubtful; see the notes after them.", "structure": {"origin_choice": 2, "cell": {"a": 9.508}, "sites": [["Sr", "16c", 0, 0, 0], ["Ni", "8b", 0.375, 0.375, 0.375], ["O", "32e", 0.2619, 0.2619, 0.2619]], "relaxed_in": "r²SCAN+U (U = 2.4 eV on Ni)", "starting_structure": "a calculated one from the Open Quantum Materials Database"}, "values": {"has_imaginary_modes": true, "most_imaginary_frequency_cm-1": -54, "most_imaginary_at": "L", "highest_frequency_cm-1": 575, "optical_frequencies_at_gamma_cm-1": [-45, -45, -45, 143, 143, 143, 145, 145, 160, 160, 160, 173, 173, 173, 241, 243, 243, 243, 250, 250, 250, 276, 276, 284, 284, 284, 325, 325, 363, 363, 363, 374, 441, 441, 441, 486, 486, 486, 575], "frequencies_at_zone_boundary_cm-1": {"L": [-54, 61, 61, 78, 78, 97, 97, 111, 125, 139, 139, 153, 153, 156, 177, 177, 191, 231, 244, 245, 245, 251, 259, 259, 287, 287, 287, 287, 296, 299, 315, 315, 340, 340, 427, 434, 447, 447, 477, 477, 507, 541], "X": [-16, -16, 72, 72, 100, 100, 102, 102, 121, 121, 165, 165, 166, 166, 168, 168, 202, 202, 242, 242, 251, 251, 270, 270, 290, 290, 302, 302, 303, 303, 313, 313, 330, 330, 405, 405, 459, 459, 468, 468, 532, 532]}, "dispersion_cm-1": {"(ζ, 0, 0)": {"ζ = 0": [-45, -45, -45, 0, 0, 0, 143, 143, 143, 145, 145, 160, 160, 160, 173, 173, 173, 241, 243, 243, 243, 250, 250, 250, 276, 276, 284, 284, 284, 325, 325, 363, 363, 363, 374, 441, 441, 441, 486, 486, 486, 575], "ζ = 1/2*": [-22, -22, 37, 37, 40, 95, 104, 135, 137, 137, 151, 157, 157, 169, 173, 173, 173, 232, 240, 247, 248, 248, 258, 258, 283, 284, 286, 286, 288, 318, 319, 342, 346, 346, 399, 425, 447, 447, 482, 482, 501, 558], "ζ = 1": [-16, -16, 72, 72, 100, 100, 102, 102, 121, 121, 165, 165, 166, 166, 168, 168, 202, 202, 242, 242, 251, 251, 270, 270, 290, 290, 302, 302, 303, 303, 313, 313, 330, 330, 405, 405, 459, 459, 468, 468, 532, 532]}, "(ζ, ζ, 0)": {"ζ = 0": [-45, -45, -45, 0, 0, 0, 143, 143, 143, 145, 145, 160, 160, 160, 173, 173, 173, 241, 243, 243, 243, 250, 250, 250, 276, 276, 284, 284, 284, 325, 325, 363, 363, 363, 374, 441, 441, 441, 486, 486, 486, 575], "ζ = 1/2*": [-35, 47, 49, 72, 78, 98, 103, 107, 129, 135, 137, 154, 163, 165, 173, 173, 189, 227, 245, 246, 246, 250, 256, 259, 286, 288, 289, 289, 295, 309, 318, 325, 327, 343, 417, 439, 448, 448, 467, 475, 513, 545], "ζ = 1": [-16, -16, 72, 72, 100, 100, 102, 102, 121, 121, 165, 165, 166, 166, 168, 168, 202, 202, 242, 242, 251, 251, 270, 270, 290, 290, 302, 302, 303, 303, 313, 313, 330, 330, 405, 405, 459, 459, 468, 468, 532, 532]}, "(ζ, ζ, ζ)": {"ζ = 0": [-45, -45, -45, 0, 0, 0, 143, 143, 143, 145, 145, 160, 160, 160, 173, 173, 173, 241, 243, 243, 243, 250, 250, 250, 276, 276, 284, 284, 284, 325, 325, 363, 363, 363, 374, 441, 441, 441, 486, 486, 486, 575], "ζ = 1/4*": [-49, 30, 30, 46, 46, 73, 122, 122, 137, 140, 140, 161, 161, 162, 174, 174, 174, 236, 244, 245, 245, 251, 254, 254, 281, 281, 285, 285, 285, 321, 321, 334, 353, 353, 403, 435, 443, 443, 482, 482, 497, 561], "ζ = 1/2": [-54, 61, 61, 78, 78, 97, 97, 111, 125, 139, 139, 153, 153, 156, 177, 177, 191, 231, 244, 245, 245, 251, 259, 259, 287, 287, 287, 287, 296, 299, 315, 315, 340, 340, 427, 434, 447, 447, 477, 477, 507, 541]}}, "density_of_states": {"bin_width_cm-1": 40, "percent_of_modes": [2, 6, 8, 11, 11, 2, 15, 17, 6, 0, 5, 9, 2, 3, 0], "percent_imaginary": 2.6}, "mean_frequency_cm-1": null, "zero_point_energy_meV_per_atom": null, "vibrational_entropy_J_per_K_mol_atoms": null, "isochoric_heat_capacity_J_per_K_mol_atoms": null}, "ground_state": {"method": "r²SCAN+U", "program": "our DFT code", "energy_above_hull_meV_per_atom": 444, "magnetic_order": "ferromagnetic"}, "notes_on_the_results": {"notes": ["The imaginary modes weren't calculated again with more k-points, although too few can make one where the bands are steep.", "There are imaginary modes at 3 of the 3 wavevectors that were calculated. The lowest calculated mode is 54i cm⁻¹ at L. It has 86% of its kinetic energy on Sr and 14% on O, and moves the atoms mostly across the wavevector. Sr moves furthest. So the crystal, as calculated, would distort at 0 K, unless zero-point motion prevents it. Heat can make such a structure stable, which harmonic phonons can't show.", "The sums over the modes don't count as values, since they need every mode to be real. With every imaginary mode, which is 2.6% of all, taken as a real one of the same size, the sums over the zone give a mean frequency of 251 cm⁻¹, a zero-point energy of 46.7 meV per atom, and at 298 K an entropy of 27.0 and a heat capacity of 21.6 J/(K·mol of atoms). The lowest gap in the spectrum runs from 363 to 374 cm⁻¹.", "It's calculated as a metal, without LO–TO splitting, so if the real crystal has a gap, the top of each band of modes may be too low.", "The forces are those of its calculated ferromagnetic order at 0 K.", "The remaining notes are on the crystal's structure and ground state.", "Another structure of this formula, one built by analogy with a form of Sr₂FeO₄, in space group I4/mmm, lies 411 meV per atom below the crystal.", "The Ni ions lie on a symmetry axis and, by a rough count from the net moment, may have their d level partly filled. Uniform strains that split it led to no clearly lower state, but no run started from a Jahn–Teller distortion that alternates from ion to ion. So r²SCAN+U could have missed a gap that needs such a distortion, or an order of the orbitals or charges.", "The crystal comes out as a metal with its U, which suits insulators: a U favours moments, and an order of charges or orbitals that would open a gap can be missed."]}, "run_times": {"this_property": ["Our DFT code, r²SCAN+U single point, 15 runs (spin-polarised): from 14 s (14 atoms, 8×8×8 k-mesh) to 3.8 min (28 atoms, 256 k-points) on 16 vCPUs (AMD EPYC), summing to 36 min.", "phonopy, phonon spectrum and thermal properties from given force constants (14 atoms): 2 s on 4 vCPUs (AMD EPYC).", "phonopy, phonon density of states from given force constants (14 atoms): 2 s on 4 vCPUs (AMD EPYC).", "phonopy, phonon dispersion from given force constants (14 atoms): 2 s on 4 vCPUs (AMD EPYC).", "Together these used 9.6 vCPU-hours."]}}